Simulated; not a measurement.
{"formula": "ScPd7Te2", "space_group": "I4/mmm", "property": "relaxed structure and formation energy", "method": {"name": "r²SCAN", "program": "dft", "known_error": "On compounds other than oxides and halides in our tests, it missed measured formation enthalpies by 0.06 eV per atom and volumes by 1.6% on average. Its competing phases and elements may have used any of our builds. Put on one zero, their energies agreed within 0.13 meV per atom in nine of ten, but about one magnetic run in fifty ended in another state."}, "notes": ["A learned potential took the relaxation's first steps, and DFT finished it. No distortion of lower symmetry was looked for, except any that an order of spins or orbitals brings, so the crystal may be unstable against one.", "The values with spin–orbit coupling rest on a further run, with no atom moved. All the others leave it out.", "The hull is built from a list of measured and predicted phases of these elements, in the same method. Most of those were relaxed by a learned potential and then loosely by DFT, which in a few left the potential's cell as it was.", "In our tests the cohesive energies of 22 transition metals missed by 0.4 eV per atom on average, and a compound carries its elements' errors in proportion.", "The states at the Fermi level are averaged over about 0.1 eV.", "A label such as Pd1 counts that element's sites, in the structure's order.", "The formation energy is relative to hcp Sc (ferromagnetic in r²SCAN, unlike the real metal; the moments lower that metal by about 40 meV per Sc atom), fcc Pd (ferromagnetic in r²SCAN, unlike the real metal; the moments lower that metal by about 10 meV per Pd atom) and trigonal Te.", "Our list of phases has no other structure of this formula, so none was compared."], "structure": {"cell": {"a": 4.059, "c": 22.056}, "sites": [["Sc", "2a", 0, 0, 0], ["Pd", "2b", 0, 0, 0.5], ["Pd", "4d", 0, 0.5, 0.25], ["Pd", "8g", 0, 0.5, 0.0874], ["Te", "4e", 0, 0, 0.3324]], "relaxed_in": "r²SCAN", "before_relaxation": {"source": "a calculated one from the Alexandria database", "space_group": "I4/mmm", "cell": {"a": 4.114, "c": 21.971}, "sites": [["Sc", "2a", 0, 0, 0], ["Pd", "2b", 0, 0, 0.5], ["Pd", "4d", 0, 0.5, 0.25], ["Pd", "8g", 0, 0.5, 0.0881], ["Te", "4e", 0, 0, 0.3316]]}}, "values": {"formation_energy_eV_per_atom": -0.518, "energy_above_hull_meV_per_atom": 44, "cohesive_energy_eV_per_atom": 4.24, "band_gap_eV": 0.0, "states_at_fermi_level_per_eV_per_atom": 0.51, "unenhanced_sommerfeld_coefficient_mJ_per_K2_per_mol_of_atoms": 1.2, "density_g_per_cm3": 9.55, "volume_Å3_per_atom": 18.17, "magnetic_order": "none", "formation_energy_with_spin_orbit_eV_per_atom": -0.508, "band_gap_with_spin_orbit_eV": 0.0, "states_at_fermi_level_with_spin_orbit_per_eV_per_atom": 0.51, "dimensions_of_bonding": 3, "is_polar": false, "nearest_neighbours_Å": {"Pd–Te": 2.69, "Pd–Pd": 2.8, "Sc–Pd": 2.8}, "neighbours": {"Sc": "12 Pd (8 at 2.80 and 4 at 2.87 Å) [cuboctahedron]", "Pd1": "8 Pd at 2.80 Å and 4 Sc at 2.87 Å [cuboctahedron]", "Pd2": "4 Te at 2.72 Å and 4 Pd at 2.87 Å [PdTe₄ tetrahedron, angles 96 to 116°]", "Pd3": "2 Te at 2.69 Å, 2 Sc at 2.80 Å and 6 Pd (2 at 2.80 and 4 at 2.87 Å)", "Te": "8 Pd (4 at 2.69 and 4 at 2.72 Å) [distorted TePd₈ cube]"}, "lowest_mixture_of_other_formulas": [{"formula": "Sc2Pd8Te", "space_group": "P4/mmm", "share_of_atoms": 0.55, "formation_energy_eV_per_atom": -0.74, "structure_is_by_analogy": true}, {"formula": "Pd3Te2", "space_group": "R32", "share_of_atoms": 0.321, "formation_energy_eV_per_atom": -0.398, "structure_is_from": "OQMD"}, {"formula": "Pd5Te", "space_group": "C2/m", "share_of_atoms": 0.129, "formation_energy_eV_per_atom": -0.208, "structure_is_by_analogy": true}], "energy_above_that_mixture_meV_per_atom": 44}, "notes_on_the_results": {"notes": ["Through its 4 Te, Pd2 shares edges with 6 Pd, and corners with 16 Pd (Pd–Te–Pd 96 to 179°). Through its 2 Te, Pd3 shares an edge with 1 Pd, and corners with 12 Pd (Pd–Te–Pd 64 to 179°). That count leaves out Sc.", "No lower state came from starting with parallel or opposed spins."]}, "run_times": {"relaxation_and_ground_state": ["The learned potential PET-MAD, first guess at the structure, which DFT may not use (10 atoms): 12 s on 4 vCPUs (Intel Xeon).", "r²SCAN single point, 8 runs (10 atoms): from 9 s (200 k-points, light settings) to 20 s (243 k-points, spin-polarised, light settings) on 4 vCPUs (AMD EPYC), summing to 2.1 min.", "r²SCAN single point, 3 runs (20 atoms, 100 k-points, spin-polarised, light settings): 13 to 21 s each on 16 vCPUs (AMD EPYC), summing to 50 s.", "r²SCAN relaxation, 2 runs (10 atoms): 8 s (243 k-points, 6 steps) and 16 s (576 k-points, 5 steps) on 16 vCPUs.", "r²SCAN single point with band energies (10 atoms, 256 k-points, bands at 119 k-points): 8 s on 16 vCPUs (AMD EPYC).", "r²SCAN single point with density of states (10 atoms, 147 k-points, 1,176-point k-mesh for the density of states): 19 s on 4 vCPUs (AMD EPYC).", "r²SCAN+SOC single point with density of states (10 atoms, 147 k-points, 1,176-point k-mesh for the density of states): 27 s on 16 vCPUs (AMD EPYC).", "Together these used 39 vCPU-minutes."]}}